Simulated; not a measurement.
{"material": "amorphous SiO₂/largely crystalline HfO₂ with an oxide layer of 75% Ca and 25% P", "family": "dipole layers between amorphous silica and largely crystalline hafnia", "design": {"dopant": "P", "codopant": "Ca", "share": 75}, "added_cations_1e14_per_cm2": {"Ca": 5.44, "P": 1.81}, "method": "Learned potentials made this structure. NEP89 quenched the two films, and PET-MAD relaxed them, and then, with every mass set to 25 u, melted the middle of the stack at 5000 K, held it at 3200 K for 4.5 ps, cooled it to 1400 K in 9 ps and then to 100 K, and relaxed it. r²SCAN at 500 eV (PAW, Γ point, dipole correction) then relaxed it for up to 12 steps, towards 0.12 eV/Å. Atoms tagged 0 stayed where the potentials put them, and those tagged 2 moved as one body. The undoped stacks' and crystalline oxides' values were calculated beforehand in the DFT code, with the same PAW files. A threshold shift is the vacuum step of a blank, which is the same stack with a layer of HfO₂, less this stack's. In trials with P alone, no chain of bonds joined the silica to the hafnia in 3 of 16 cells. The shift of such a cell is that of two separate faces with the oxide between them, and not of a bonded gate stack.", "check_against_measurements": "This method missed its check: for six elements, differences between mean shifts were 0.32 V off, where 0.25 was allowed and predicting no change gives 0.44. That supports a large change's direction, and not its size. The other quantities are unchecked. No measured shift was compared for Ca. No measured shift was compared for P.", "limits": "There is no silicon channel, gate metal or fixed charge, and the layer was put at the interface by hand. The potentials have no explicit long-range electrostatics. PET-MAD's energies favour large dipoles more than r²SCAN's do, so it probably exaggerates differences between layers. The slab's free faces can set its gap. The melt's height is fixed by an assumed volume for each oxide, which the added thickness mostly repeats.", "note": "This is one small glass. Its step scatters from glass to glass by 0.6 to 1.2 V, depending on the layer, so only the mean of many is a prediction. A state's shares are as the DFT code divides it among the atoms, and another division would give other shares.", "zero_of_the_shifts": "The blank only adds HfO₂ to HfO₂, which should shift nothing, yet its vacuum step lies 0.26 ± 0.05 V from that of the stack with no layer, for an unknown cause. So the zero of these shifts is unsure by about that much, and those from the blank were mostly more negative than the measured ones.", "threshold_shift_of_all_cells_V": {"mean": -0.69, "standard_error": 0.088, "cells": 128, "mean_from_the_stack_with_no_layer": -0.425}, "r2SCAN": {"vacuum_step_hafnia_less_silica_eV": -0.825, "slab_gap_eV": 4.144, "highest_filled_state_shares": {"Si": 0.0, "O": 0.96, "Hf": 0.02, "Ca": 0.01, "P": 0.01}, "lowest_empty_state_shares": {"Si": 0.0, "O": 0.4, "Hf": 0.6, "Ca": 0.0, "P": 0.0}, "threshold_shift_V": -0.775, "largest_force_left_eV_per_angstrom": 0.617, "dopants": {"Ca": {"effective_coordination_number": 4.61, "oxygen_bond_angstrom": 2.318, "share_of_its_oxygens_on_Si": 0.47, "share_of_its_oxygens_on_Hf": 0.47}, "P": {"effective_coordination_number": 3.94, "oxygen_bond_angstrom": 1.54, "share_of_its_oxygens_on_Si": 0.12, "share_of_its_oxygens_on_Hf": 0.38}}, "Si_O_Si_bridges": 42, "oxygens_on_one_Si": 11, "O_O_bonds": 0}, "structure_from_the_learned_potentials": {"cell_angstrom": [10.5, 10.5, 29.0], "elements": "Si Si Si Si O Si O O O O O O O O Si O Si O O O O Si Si O Si O Si Si O Si O Si O O Si O O Si Si O Si O O O Si O Si O O O O O O O O Si O O O Si O O O O O O Si O O O Si O O O O Hf Hf Hf O O Hf O Hf O Hf O O Hf O O Hf Hf O O Hf Hf O O Hf Hf O O O O Hf O O Hf O Hf O O Hf O O O O O O O Hf O O O O Hf Hf O O O O O Hf Hf O O O O O O O O Hf Hf Ca O O O Ca O P Ca O O O Ca Ca Ca O O O P O", "tags": "1011010101001010100110011001000000101001000111001101111100101101010111101222222221111221111221211111112211122121212122121112112122111222121222221111111111111111111", "positions_angstrom": [[5.745, 10.24, 13.003], [0.029, 0.477, 6.259], [4.268, 2.254, 11.912], [2.166, 2.282, 9.943], [0.359, 4.674, 5.62], [10.109, 3.534, 10.787], [9.82, 3.483, 7.642], [5.936, 10.448, 14.633], [0.684, 6.24, 7.83], [4.505, 9.221, 12.702], [0.181, 1.954, 5.608], [3.672, 9.9, 7.912], [0.387, 4.756, 10.054], [10.15, 7.222, 5.631], [4.427, 3.922, 9.555], [7.643, 7.976, 5.709], [10.372, 6.023, 9.215], [6.54, 6.491, 7.507], [8.519, 3.264, 5.339], [7.117, 9.687, 12.28], [6.48, 0.426, 17.493], [5.299, 6.483, 8.519], [2.772, 0.63, 7.31], [3.656, 3.212, 13.031], [8.505, 10.118, 11.514], [7.267, 3.893, 7.562], [9.726, 9.904, 8.78], [2.507, 7.126, 15.57], [4.418, 3.445, 8.011], [9.18, 8.419, 6.136], [9.658, 9.838, 5.46], [4.358, 3.107, 6.44], [4.987, 6.878, 5.428], [2.139, 1.494, 8.538], [0.533, 8.638, 10.956], [1.559, 10.446, 6.468], [6.997, 4.5, 14.039], [0.732, 6.16, 6.2], [6.57, 6.749, 5.919], [5.154, 8.005, 9.128], [3.713, 6.039, 6.091], [9.44, 8.628, 7.755], [3.912, 6.239, 7.695], [5.103, 3.036, 10.716], [4.754, 9.551, 9.061], [2.48, 0.084, 13.739], [8.556, 4.02, 8.516], [9.779, 0.637, 7.704], [5.387, 1.25, 12.533], [1.919, 8.811, 11.798], [2.232, 6.563, 5.698], [0.637, 2.269, 10.478], [5.228, 5.354, 9.664], [8.978, 1.035, 12.014], [8.684, 3.284, 9.964], [6.966, 0.187, 15.888], [7.074, 5.351, 5.268], [8.817, 5.601, 8.84], [10.011, 3.734, 12.343], [9.993, 3.36, 6.031], [2.399, 5.605, 15.089], [2.983, 1.495, 11.13], [3.708, 4.437, 5.743], [0.576, 9.704, 9.689], [3.584, 1.677, 6.352], [9.808, 9.11, 11.954], [7.146, 3.866, 5.937], [2.821, 3.771, 9.856], [0.142, 7.245, 10.255], [8.504, 9.978, 9.863], [2.916, 9.179, 13.137], [5.812, 2.971, 5.707], [0.748, 2.663, 19.568], [0.66, 6.599, 23.679], [7.663, 6.598, 23.672], [4.163, 10.48, 22.201], [5.912, 2.644, 23.302], [7.662, 10.481, 22.203], [5.912, 4.115, 21.909], [9.414, 6.643, 21.716], [9.411, 2.644, 23.308], [7.375, 4.795, 16.441], [2.326, 6.571, 19.598], [7.691, 2.66, 19.893], [0.688, 9.459, 17.969], [5.914, 6.642, 21.716], [9.413, 4.115, 21.917], [4.251, 4.064, 17.934], [2.712, 7.971, 14.18], [4.169, 5.793, 20.117], [7.76, 9.366, 18.253], [7.663, 5.229, 22.198], [7.658, 3.792, 23.729], [9.244, 2.832, 17.884], [0.663, 5.231, 22.204], [7.622, 4.142, 18.353], [3.79, 2.739, 19.324], [7.693, 7.917, 19.697], [9.97, 1.608, 16.116], [2.444, 1.283, 19.634], [9.411, 0.216, 18.134], [3.987, 3.237, 16.224], [2.409, 1.395, 21.719], [2.411, 9.368, 21.918], [9.428, 1.581, 19.616], [0.636, 0.134, 20.074], [0.194, 1.879, 14.34], [0.66, 10.482, 22.204], [5.914, 1.392, 21.718], [6.008, 6.707, 19.62], [2.408, 6.646, 21.72], [2.088, 0.412, 17.907], [4.162, 5.23, 22.2], [5.802, 5.413, 18.18], [4.164, 6.596, 23.674], [2.382, 5.112, 18.156], [9.411, 9.366, 21.912], [4.163, 3.789, 23.727], [4.251, 0.299, 20.06], [5.913, 9.364, 21.912], [5.957, 1.46, 19.478], [7.543, 0.134, 19.963], [7.632, 5.436, 20.025], [0.662, 1.349, 23.679], [1.025, 2.942, 16.614], [9.512, 6.853, 19.508], [2.412, 2.643, 23.304], [0.235, 10.239, 16.095], [7.661, 9.04, 23.729], [0.659, 9.041, 23.73], [0.637, 5.442, 20.084], [6.0, 2.92, 18.112], [0.555, 4.078, 18.176], [2.411, 7.894, 23.306], [4.163, 9.038, 23.728], [0.662, 3.792, 23.732], [9.401, 8.178, 17.862], [7.662, 1.349, 23.678], [1.358, 7.806, 16.502], [4.161, 1.347, 23.673], [2.412, 4.116, 21.915], [9.412, 1.395, 21.722], [5.913, 7.892, 23.302], [9.411, 7.893, 23.302], [9.625, 8.168, 15.518], [9.472, 5.383, 18.137], [3.997, 7.209, 16.431], [4.105, 9.691, 16.715], [4.593, 4.521, 14.525], [5.699, 8.226, 18.095], [4.275, 8.409, 17.435], [8.279, 2.62, 13.381], [0.787, 7.923, 19.467], [8.612, 6.35, 14.849], [5.342, 0.131, 9.948], [0.758, 0.94, 12.505], [0.875, 4.05, 14.3], [2.902, 1.061, 15.822], [7.737, 9.28, 16.158], [9.24, 3.936, 15.067], [3.32, 8.144, 18.632], [8.061, 4.955, 15.08], [8.005, 1.352, 15.44]]}, "structure_after_r2SCAN": {"cell_angstrom": [10.5, 10.5, 29.0], "elements": "Si Si Si Si O Si O O O O O O O O Si O Si O O O O Si Si O Si O Si Si O Si O Si O O Si O O Si Si O Si O O O Si O Si O O O O O O O O Si O O O Si O O O O O O Si O O O Si O O O O Hf Hf Hf O O Hf O Hf O Hf O O Hf O O Hf Hf O O Hf Hf O O Hf Hf O O O O Hf O O Hf O Hf O O Hf O O O O O O O Hf O O O O Hf Hf O O O O O Hf Hf O O O O O O O O Hf Hf Ca O O O Ca O P Ca O O O Ca Ca Ca O O O P O", "tags": "1011010101001010100110011001000000101001000111001101111100101101010111101222222221111221111221211111112211122121212122121112112122111222121222221111111111111111111", "positions_angstrom": [[5.664, 10.117, 12.889], [0.029, 0.477, 6.259], [4.304, 2.154, 11.817], [2.19, 2.256, 9.945], [0.359, 4.674, 5.62], [10.121, 3.489, 10.763], [9.82, 3.483, 7.642], [5.704, 10.313, 14.522], [0.684, 6.24, 7.83], [4.422, 9.129, 12.508], [0.181, 1.954, 5.608], [3.672, 9.9, 7.912], [0.398, 4.706, 10.014], [10.15, 7.222, 5.631], [4.443, 3.91, 9.555], [7.643, 7.976, 5.709], [10.375, 5.985, 9.206], [6.54, 6.491, 7.507], [8.519, 3.264, 5.339], [7.072, 9.558, 12.24], [6.342, 0.189, 17.328], [5.299, 6.483, 8.519], [2.772, 0.63, 7.31], [3.645, 3.053, 12.934], [8.436, 10.025, 11.443], [7.267, 3.893, 7.562], [9.726, 9.904, 8.78], [2.391, 6.901, 15.344], [4.418, 3.445, 8.011], [9.18, 8.419, 6.136], [9.658, 9.838, 5.46], [4.358, 3.107, 6.44], [4.987, 6.878, 5.428], [2.139, 1.494, 8.538], [0.475, 8.594, 10.936], [1.559, 10.446, 6.468], [6.817, 4.216, 13.803], [0.732, 6.16, 6.2], [6.57, 6.749, 5.919], [5.146, 8.003, 9.126], [3.713, 6.039, 6.091], [9.44, 8.628, 7.755], [3.912, 6.239, 7.695], [5.147, 2.988, 10.664], [4.864, 9.569, 8.952], [2.466, 0.014, 13.7], [8.556, 4.02, 8.516], [9.779, 0.637, 7.704], [5.425, 1.119, 12.357], [1.842, 8.788, 11.771], [2.232, 6.563, 5.698], [0.666, 2.231, 10.486], [5.23, 5.349, 9.66], [8.938, 0.947, 11.868], [8.691, 3.262, 9.944], [6.798, -0.048, 15.731], [7.074, 5.351, 5.268], [8.817, 5.601, 8.84], [10.02, 3.667, 12.314], [9.993, 3.36, 6.031], [2.331, 5.419, 14.771], [3.056, 1.378, 11.011], [3.708, 4.437, 5.743], [0.551, 9.696, 9.704], [3.584, 1.677, 6.352], [9.72, 9.007, 11.913], [7.146, 3.866, 5.937], [2.841, 3.748, 9.881], [0.132, 7.2, 10.239], [8.466, 9.88, 9.804], [2.868, 9.11, 13.075], [5.812, 2.971, 5.707], [0.36, 2.201, 19.515], [0.41, 6.133, 23.444], [7.414, 6.133, 23.437], [3.913, 10.014, 21.966], [5.662, 2.179, 23.067], [7.413, 10.016, 21.968], [5.663, 3.649, 21.674], [9.165, 6.178, 21.481], [9.162, 2.178, 23.074], [7.03, 3.861, 16.204], [2.073, 6.207, 19.362], [7.474, 2.157, 19.64], [0.434, 8.943, 17.593], [5.664, 6.177, 21.481], [9.164, 3.65, 21.683], [3.909, 3.872, 17.733], [2.69, 7.872, 14.066], [3.922, 5.28, 19.807], [7.548, 8.893, 18.001], [7.413, 4.764, 21.964], [7.409, 3.326, 23.494], [9.056, 2.339, 17.671], [0.413, 4.766, 21.97], [7.36, 3.628, 18.17], [2.724, 2.546, 18.63], [7.492, 7.439, 19.446], [9.832, 1.145, 15.972], [2.065, 0.855, 19.376], [9.19, -0.285, 17.87], [3.853, 3.082, 16.002], [2.16, 0.93, 21.484], [2.162, 8.902, 21.683], [9.186, 1.052, 19.387], [0.368, -0.335, 19.866], [-0.097, 1.661, 14.196], [0.411, 10.016, 21.97], [5.665, 0.926, 21.484], [5.786, 6.268, 19.375], [2.159, 6.181, 21.486], [1.675, 0.02, 17.601], [3.913, 4.765, 21.965], [5.638, 5.112, 17.84], [3.914, 6.131, 23.44], [2.041, 4.973, 17.791], [9.162, 8.901, 21.678], [3.914, 3.324, 23.492], [3.97, 0.074, 19.77], [5.664, 8.899, 21.677], [5.782, 0.946, 19.294], [7.359, -0.387, 19.757], [7.349, 4.954, 19.805], [0.412, 0.884, 23.445], [0.858, 2.554, 16.436], [9.266, 6.365, 19.246], [2.163, 2.178, 23.07], [-0.133, 9.735, 15.743], [7.411, 8.575, 23.494], [0.41, 8.576, 23.495], [0.435, 4.998, 19.859], [5.443, 2.644, 18.37], [0.399, 3.59, 18.077], [2.162, 7.429, 23.071], [3.913, 8.573, 23.494], [0.413, 3.326, 23.497], [9.126, 7.669, 17.544], [7.413, 0.884, 23.443], [1.176, 7.486, 16.242], [3.912, 0.882, 23.439], [2.163, 3.651, 21.681], [9.162, 0.93, 21.487], [5.663, 7.427, 23.067], [9.162, 7.428, 23.067], [9.212, 7.776, 15.2], [9.214, 4.837, 17.966], [3.828, 6.974, 16.271], [3.924, 9.45, 16.656], [4.513, 4.424, 14.371], [5.497, 7.927, 17.955], [4.076, 8.135, 17.315], [8.284, 2.482, 13.285], [0.501, 7.479, 19.168], [7.76, 6.132, 15.16], [5.653, 0.169, 9.626], [0.708, 0.797, 12.432], [0.783, 3.784, 14.329], [2.906, 0.921, 15.809], [7.443, 8.977, 15.925], [9.102, 4.011, 14.892], [3.123, 7.815, 18.498], [7.696, 4.629, 15.014], [7.884, 1.051, 15.254]]}, "run_times": ["melt and quench of 2 cells with the learned potential PET-MAD, 64 runs (163 atoms): 2,156 to 5,299 s each on 4 vCPUs (AMD EPYC, Intel Xeon).", "r²SCAN relaxation, 128 runs (163 atoms): 114 to 1,486 s each on 16 vCPUs (AMD EPYC, Intel Xeon).", "HSE06 single point, 4 runs (163 atoms): 415 to 686 s each on 16 vCPUs (AMD EPYC, Intel Xeon)."]}